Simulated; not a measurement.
{"formula": "CaV4O10", "space_group": "Pmm2", "property": "a calculation that gave no result", "of": {"calculation": "a switching path"}, "method": {"name": "a switching path, for the crystal as relaxed in r²SCAN+U (U = 1 eV on V)", "program": "The DFT code for the ground state"}, "notes": ["Those differ slightly, which adds to the error of any difference between the runs, and can by itself fail a check.", "The remaining notes are on the crystal's structure and ground state.", "r²SCAN+U can choose the wrong magnetic order, or give one to a crystal that really has none.", "A U can give moments to a compound with one d electron that really has none, as it does the metal SrVO₃, and VO₂, whose ions really pair."], "caution": "The crystal's structure or ground state is in some doubt; see the notes after the results.", "structure": {"cell": {"a": 3.578, "b": 11.289, "c": 4.816}, "sites": [["Ca", "1a", 0, 0, 0], ["V", "2g", 0, 0.3492, 0.2222], ["V", "2h", 0.5, 0.1552, 0.462], ["O", "1b", 0, 0.5, 0.3279], ["O", "1c", 0.5, 0, 0.3097], ["O", "2g", 0, 0.1768, 0.3204], ["O", "2g", 0, 0.3504, 0.8956], ["O", "2h", 0.5, 0.1274, 0.7976], ["O", "2h", 0.5, 0.3217, 0.3344]], "relaxed_in": "r²SCAN+U (U = 1 eV on V)", "starting_structure": "a calculated one from the Alexandria database"}, "ground_state": {"method": "r²SCAN+U", "program": "dft", "energy_above_hull_meV_per_atom": 39, "magnetic_order": "antiferromagnetic"}, "notes_on_the_results": {"notes": ["The polarisation would be the change from a reference, a non-polar structure halfway to the reversed crystal, and each one that DFT was given couldn't be relaxed, or changed too far as it relaxed.", "The remaining notes are on the crystal's structure and ground state.", "Learned potentials relaxed some other structures of this formula and put them higher, and DFT didn't calculate them, so one may still be lower."]}, "run_times": {"this_calculation": ["r²SCAN+U relaxation, with its SCF unconverged, 2 runs (30 atoms, 48 k-points, spin-polarised): 2.0 to 2.3 min each on 16 vCPUs (AMD EPYC).", "r²SCAN+U relaxation, 3 runs (30 atoms, spin-polarised): from 5.4 min (297 k-points, 5 steps) to 68 min (48 k-points, 30 steps) on 16 vCPUs (AMD EPYC), summing to 2.0 h.", "r²SCAN+U single point, 2 runs (30 atoms, spin-polarised): 1.7 min (297 k-points) and 1.8 min (96 k-points) on 16 vCPUs (AMD EPYC).", "r²SCAN+U relaxation (30 atoms, 135 k-points, spin-polarised, 7 steps): 1.9 min on 16 vCPUs (AMD EPYC).", "Together these used 34 vCPU-hours."]}}